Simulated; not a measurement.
{"formula": "CaRhAg", "space_group": "Imma", "property": "electric field gradients and quadrupole couplings", "method": {"name": "r²SCAN", "program": "dft", "known_error": "In our tests on 74 crystals, 83 quadrupole couplings of various elements lay typically 10% from the measured ones, and within 25% four times in five, though small ones can be far off."}, "notes": ["The gradients are for atoms at rest. Vzz is the tensor's principal value of largest size. A coupling is the size of eQVzz/h, for the isotope's tabulated quadrupole moment Q (Stone, IAEA, INDC(NDS)-0833, 2021)."], "caution": "Some of these results are doubtful; see the notes after them.", "structure": {"cell": {"a": 5.458, "b": 5.471, "c": 7.77}, "sites": [["Ca", "4e", 0, 0.25, 0.617], ["Rh", "4c", 0.25, 0.25, 0.25], ["Ag", "4a", 0, 0, 0]], "relaxed_in": "r²SCAN", "starting_structure": "a calculated one from the Alexandria database"}, "values": {"sites": {"Ca": {"Vzz_1e21_V_per_m2": -0.59, "asymmetry": 0.79, "Vzz_axis": "along b", "isotope": "43Ca", "quadrupole_coupling_size_MHz": 0.579, "highest_NQR_line_MHz": 0.116}, "Rh": {"Vzz_1e21_V_per_m2": -5.04, "asymmetry": 0.37}, "Ag": {"Vzz_1e21_V_per_m2": -13.7, "asymmetry": 0.14}}}, "ground_state": {"method": "r²SCAN", "program": "dft", "energy_above_hull_meV_per_atom": 52, "magnetic_order": "none"}, "notes_on_the_results": {"notes": ["At Rh and Ag, a coarser mesh of k-points may change the gradient by up to a quarter, or by 0.04 × 10²¹ V/m² where it is small."]}, "run_times": {"this_property": ["r²SCAN single point with electric field gradients (6 atoms, 15×15×15 k-mesh): 16 s on 16 vCPUs (AMD EPYC).", "r²SCAN single point with electric field gradients (6 atoms, 1,536 k-points): 27 s on 4 vCPUs (AMD EPYC).", "Together these used 6.1 vCPU-minutes."]}}